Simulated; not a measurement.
{"property": "how strain changes a hop's barrier", "host": "bcc W", "formula": "W", "defect": "Co on a site of W paired with a vacancy of W", "symbol": "Co_W–v_W", "method": "Plane-wave PAW DFT, in a supercell of 128 sites with 4×4×4 k-points, Methfessel–Paxton smearing of 0.2 eV and the defect's own symmetry, at 0 K and without vibrations, dispersion or spin–orbit coupling. The starts are the lowest form and the highest saddle of the lowest path for long-range travel that a search with elastic bands had found in r²SCAN, without strain and with an older build. That path keeps the vacancy within 4.5 Å of the guest. PBEsol relaxed the atoms to 0.005 eV/Å without strain, and to 0.01 at each strain of the series. The saddle, to twice those forces, came from a minimum-mode search on 2×2×2 k-points that tested its curvature and order once but not its ends, and was mostly followed by relaxations across that mode and our own Newton steps along it. r²SCAN and RPBE each moved the atoms again, without strain. Each method has its own lattice and elastic constants, and its cutoff's middle is 390 eV in PBEsol, 570 eV in r²SCAN and 390 eV in RPBE. Each relaxed cell was searched for lower electronic states of that symmetry. A strained one starts from the unstrained structure and magnetic order, so another form may come lower under strain. Dipoles come from the stress less the perfect supercell's, averaged over the defect's own symmetry.", "known_error": "This kind missed its check against measurements. The main methods missed five measured migration volumes, all small and four of them in metals, by 93% of their mean size on average, and one in its sign. PBEsol came within 15% on average of ten activation volumes of diffusion in Cu, Ag, Au and Al, but those are mostly the vacancy's formation. Five interstitials' anisotropies at rest in bcc metals came within 4% on average, though four were measured only as one range. No compound or saddle's anisotropy was checked. The k-mesh suits the barrier and the migration volume, in which its error mostly cancels, but is coarse for each state's own relaxation volume and dipole. ", "definitions": "Strain and stress are positive in tension. The conventional cell's a lies along x and its b in the plane of x and y, and tensors are listed as xx, yy, zz, yz, xz and xy. The elastic dipole is minus the formation energy's slope in the strain, with the atoms' chemical potentials fixed. The relaxation volume is that energy's slope in the pressure, where 1 Å³ is 6.24 meV/GPa. It's the crystal's change of volume at a fixed number of sites. An atom's listed neighbours are only its nearest, and may leave out bonds that are over about a tenth longer. So these volumes and the series leave out the new site that a vacancy's atom may take elsewhere, which its formation volume and enthalpy would include. The barrier is the saddle's energy over the lowest form's, which needn't lie beside it, and leaves out the defect's formation. The migration dipole is the saddle's less the mean over the lowest form's orientations, and a positive migration volume means that pressure raises the barrier. Under biaxial strain the crystal is a film on the named plane with a free face, and under uniaxial stress a bar along the named direction with free sides, both by linear elasticity. Slopes are for the printed orientation under each equivalent plane or direction. The series takes at each sign the one that lowers the energy most, as if the defect could turn, and does so for the form and the saddle separately, so it gives the easiest copy of this hop, which needn't be enough for long-range travel. The barrier's slopes hold only while a strain splits the lowest form's orientations by less than kT.", "notes": [], "host_crystal": {"space_group": "Im-3m", "a_b_c_Å": {"PBEsol": [3.154, 3.154, 3.154], "r²SCAN": [3.169, 3.169, 3.169], "RPBE": [3.197, 3.197, 3.197]}, "volume_per_atom_Å3": {"PBEsol": 15.69, "r²SCAN": 15.91, "RPBE": 16.34}, "bulk_modulus_GPa": {"PBEsol": 322, "r²SCAN": 319, "RPBE": 293}, "elastic_constants_in_PBEsol_GPa": {"C11": 549, "C12": 209, "C44": 149}}, "lowest_form": {"structure_in_PBEsol": {"point_group_within_0.04_Å": "3m", "in_words": "One Co has 7 W at 2.68 to 2.72 Å, and lies on a site of W, which in the perfect crystal has 8 neighbours at a mean 2.73 Å. A site of W, which in the perfect crystal has 8 neighbours at a mean 2.73 Å, is empty, with 7 W at 2.67 to 2.70 Å and 1 Co at 2.76 Å from its middle. The largest moments, in μB, are 1.19 on Co.", "nearest_atoms_Å": ["Co -0.80 -0.80 0.80", "W 2.32 -0.75 0.75", "W -0.75 2.32 0.75", "W -0.75 -0.75 -2.32", "W -2.34 -2.34 2.34", "W -2.33 -2.33 -0.79", "W 0.79 -2.33 2.33", "W -2.33 0.79 2.33", "W 2.35 -0.77 -2.35", "W 2.35 2.35 0.77", "W 2.36 2.36 -2.36", "W -0.77 2.35 -2.35", "W -2.33 0.79 -0.79", "W 0.79 0.79 2.33", "W 0.79 -2.33 -0.79"]}, "change_in_the_cell's_moment_μB": {"PBEsol": 1.4, "r²SCAN": 2.0, "RPBE": 1.7}, "guest's_moment_μB": {"PBEsol": 1.2, "r²SCAN": 1.8, "RPBE": 1.5}, "Bader_charges_and_volumes_in_PBEsol": "Co -0.26 e and 13.3 Å³", "elastic_dipole_eV": {"PBEsol": [-19.2, -19.2, -19.2, -0.1, -0.1, 0.1], "r²SCAN": [-17.6, -17.6, -17.6, -0.1, -0.1, 0.1], "RPBE": [-16.5, -16.5, -16.5, -0.1, -0.1, 0.1]}, "relaxation_volume_Å3": {"PBEsol": -9.6, "r²SCAN": -8.8, "RPBE": -9.0}}, "saddle": {"structure_in_PBEsol": {"point_group_within_0.04_Å": "m", "in_words": "One Co has 8 W at 2.60 to 2.79 Å, and lies on a site of W, which in the perfect crystal has 8 neighbours at a mean 2.73 Å. A site of W, which in the perfect crystal has 8 neighbours at a mean 2.73 Å, is empty, with 1 W at 1.66 Å, 6 W at 2.64 to 2.73 Å and 1 Co at 2.73 Å from its middle. The host's other largest moves are W by 1.08 Å. The largest moments, in μB, are 0.89 on Co.", "nearest_atoms_Å": ["Co -0.77 -0.82 0.77", "W -0.23 1.67 0.23", "W 2.26 -0.71 0.78", "W -0.78 -0.71 -2.26", "W 0.77 -2.31 -0.77", "W 2.31 2.37 -2.31", "W -2.37 -2.32 -0.76", "W 0.76 -2.32 2.37", "W 2.33 -0.75 -2.33", "W -2.37 -2.32 2.37", "W -2.31 0.81 2.31", "W 2.34 2.40 0.81", "W -0.81 2.40 -2.34", "W -2.44 0.78 -0.79", "W 0.79 0.78 2.44"]}, "change_in_the_cell's_moment_μB": {"PBEsol": 1.0, "r²SCAN": 2.0, "RPBE": 1.5}, "guest's_moment_μB": {"PBEsol": 0.9, "r²SCAN": 1.7, "RPBE": 1.3}, "Bader_charges_and_volumes_in_PBEsol": "Co -0.33 e and 12.7 Å³", "elastic_dipole_eV": {"PBEsol": [-20.1, -19.2, -20.1, -2.3, 3.2, 2.3], "r²SCAN": [-17.8, -17.4, -17.8, -3.0, 2.8, 3.0], "RPBE": [-16.9, -16.4, -16.9, -2.3, 2.9, 2.3]}, "relaxation_volume_Å3": {"PBEsol": -9.8, "r²SCAN": -8.9, "RPBE": -9.2}}, "hop": {"largest_moves_between_its_ends": "W by (1.5, -1.5, -1.5) Å", "barrier_eV": {"PBEsol": 1.57, "r²SCAN": 1.85, "RPBE": 1.58}, "migration_dipole_eV": {"PBEsol": [-0.9, 0.1, -0.9, -2.3, 3.2, 2.3], "r²SCAN": [-0.2, 0.2, -0.2, -3.0, 2.8, 3.0], "RPBE": [-0.4, 0.2, -0.4, -2.3, 2.9, 2.3]}, "migration_volume_Å3": {"PBEsol": -0.3, "r²SCAN": 0.0, "RPBE": -0.1}, "slopes_of_the_barrier": {"meV_per_%_of_biaxial_strain": {"(1 1 0), (0 1 -1)": {"PBEsol": 51, "r²SCAN": 57, "RPBE": 47}, "(1 -1 0), (0 1 1)": {"PBEsol": -32, "r²SCAN": -53, "RPBE": -38}, "(1 0 -1)": {"PBEsol": -57, "r²SCAN": -52, "RPBE": -53}, "(1 0 1)": {"PBEsol": 59, "r²SCAN": 49, "RPBE": 51}}, "meV_per_%_of_strain_under_uniaxial_stress": {"[1 0 0], [0 0 1]": {"PBEsol": 7, "r²SCAN": 2, "RPBE": 3}, "[0 1 0]": {"PBEsol": -6, "r²SCAN": -3, "RPBE": -4}}}, "classical_rates_with_an_assumed_prefactor_of_1e13_per_s": {"at_400_°C": {"log10_of_hops_per_s": {"PBEsol": 1.3, "r²SCAN": -0.8, "RPBE": 1.2}, "factor_at_1_GPa_of_pressure": {"PBEsol": 1.0, "r²SCAN": 1.0, "RPBE": 1.0}, "range_of_the_methods_in_decades": 2.1}}}, "agreement_of_the_methods": "Each of the defect's volumes and slopes has 3 methods. Of the 6 that aren't close to zero, they agree on every sign, and their range is a median 14% of the largest size.", "series_in_PBEsol": {"hydrostatic_pressure": {"volume_change_%": [-1.5, 0.0, 1.5], "pressure_GPa": [5.0, 0.0, -4.67], "lowest_form": {"mean_distance_from_Co_to_its_7_nearest_W_Å": [2.685, 2.7, 2.715], "mean_distance_from_an_empty_site_of_W_to_its_neighbours_Å": [2.677, 2.696, 2.715]}, "saddle": {"mean_distance_from_Co_to_its_8_nearest_W_Å": [2.688, 2.703, 2.717], "mean_distance_from_an_empty_site_of_W_to_its_neighbours_Å": [2.546, 2.563, 2.579]}, "barrier_eV": [1.558, 1.568, 1.576]}, "biaxial_strain_on_(1 1 0)_unless_another_is_named": {"strain_%": [-2.0, -1.0, 0.0, 1.0, 2.0], "stress_GPa": [-12.59, -5.97, 0.0, 5.35, 10.14], "volume_change_per_unit_strain": 1.17, "lowest_form": {"plane": ["(1 1 0)", "(1 1 0)", null, "(1 -1 0)", "(1 -1 0)"], "mean_distance_from_Co_to_its_7_nearest_W_Å": [2.672, 2.686, 2.7, 2.709, 2.717], "mean_distance_from_an_empty_site_of_W_to_its_neighbours_Å": [2.668, 2.682, 2.696, 2.711, 2.726]}, "saddle": {"plane": ["(1 0 1)", "(1 0 1)", null, "(1 0 -1)", "(1 0 -1)"], "mean_distance_from_Co_to_its_8_nearest_W_Å": [2.677, 2.69, 2.703, 2.716, 2.729], "mean_distance_from_an_empty_site_of_W_to_its_neighbours_Å": [2.538, 2.55, 2.563, 2.574, 2.587]}, "barrier_eV": [1.421, 1.504, 1.568, 1.512, 1.464]}, "uniaxial_stress_along_[1 0 0]_unless_another_is_named": {"strain_%": [-1.0, 0.0, 1.0], "stress_GPa": [-4.45, 0.0, 4.21], "volume_change_per_unit_strain": 0.45, "lowest_form": {"mean_distance_from_Co_to_its_7_nearest_W_Å": [2.696, 2.7, 2.705], "mean_distance_from_an_empty_site_of_W_to_its_neighbours_Å": [2.69, 2.696, 2.701]}, "saddle": {"direction": ["[1 0 0]", null, "[0 1 0]"], "mean_distance_from_Co_to_its_8_nearest_W_Å": [2.7, 2.703, 2.709], "mean_distance_from_an_empty_site_of_W_to_its_neighbours_Å": [2.557, 2.563, 2.567]}, "barrier_eV": [1.553, 1.568, 1.557]}}, "run_times": ["PBEsol relaxation and search for lower states of the perfect supercell, in the DFT code (128 atoms): 61 s on 32 vCPUs (AMD EPYC).", "PBEsol relaxation and search for lower states, in the DFT code (127 atoms): 843 s on 32 vCPUs (AMD EPYC 9755).", "PBEsol relaxations and searches for lower states under strain of the perfect supercell, in the DFT code, 7 runs (128 atoms): 158 to 885 s each on 32 vCPUs (AMD EPYC, Intel Xeon).", "PBEsol relaxations and searches for lower states under strain, in the DFT code, 3 runs (127 atoms): 955 to 4,512 s each on 32 vCPUs (AMD EPYC, AMD EPYC 9755, Intel Xeon).", "PBEsol saddle search, in the DFT code (127 atoms): 3,223 s on 32 vCPUs (AMD EPYC 9755).", "PBEsol saddle search and search for lower states, in the DFT code (127 atoms): 520 s on 32 vCPUs (AMD EPYC).", "PBEsol saddle searches and searches for lower states under strain, in the DFT code, 3 runs (127 atoms): 2,658 to 4,462 s each on 32 vCPUs (AMD EPYC, Intel Xeon).", "PBEsol saddle searches and searches for lower states under strain, in the DFT code, in which at least one calculation stopped for want of memory (127 atoms): 1,685 s on 32 vCPUs (Intel Xeon).", "r²SCAN relaxation and search for lower states of the perfect supercell, in the DFT code (128 atoms): 129 s on 32 vCPUs (AMD EPYC).", "r²SCAN relaxation and search for lower states, in the DFT code (127 atoms): 1,059 s on 32 vCPUs (Intel Xeon).", "r²SCAN saddle search and search for lower states, in the DFT code, in which at least one calculation stopped for want of memory (127 atoms): 3,237 s on 32 vCPUs (Intel Xeon).", "r²SCAN saddle search and search for lower states, in the DFT code (127 atoms): 3,954 s on 32 vCPUs (Intel Xeon).", "RPBE relaxation and search for lower states of the perfect supercell, in the DFT code (128 atoms): 65 s on 32 vCPUs (AMD EPYC).", "RPBE relaxation and search for lower states, in the DFT code (127 atoms): 577 s on 32 vCPUs (Intel Xeon).", "RPBE saddle search and search for lower states, in the DFT code (127 atoms): 1,437 s on 32 vCPUs (Intel Xeon)."]}